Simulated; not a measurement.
{"formula": "VF5", "space_group": "P2_12_12_1", "property": "effective masses", "method": {"name": "r²SCAN+rVV10 without spin–orbit coupling or phonons, as the bare bands' conductivity masses, averaged over each edge's carriers at 300 K", "program": "The DFT code and BoltzTraP2 26.3.1"}, "notes": ["A carrier's mass is the harmonic mean over directions.", "The distance to the next band is the least at one k-point, among the states within 0.1 eV of the edge.", "Values are capped at 50 mₑ. A heavier mass is only rough, and the interpolation's noise can make it far too light.", "Coordinates of k are in the reciprocal axes of the conventional cell.", "The remaining notes are on the crystal's structure and ground state.", "The gap of a halide in r²SCAN+rVV10 is typically 25 to 35% too narrow, by our tests."], "caution": "Some of these results are doubtful; see the notes after them.", "values": {"electron_mass_mₑ": 16, "electron_masses_by_direction_mₑ": {"along a": 6.5, "along c": 36, "along b": "over 50"}, "electron_density_of_states_mass_mₑ": 16, "effective_density_of_conduction_states_at_300_K_per_cm3": 1.6e+21, "conduction_bottom_at": "near k = (0.01, 0.12, 0.02)", "distance_to_the_next_conduction_band_eV": 0.0, "hole_mass_mₑ": 34, "hole_masses_by_direction_mₑ": {"along b": 19, "along a": 37, "along c": "over 50"}, "hole_density_of_states_mass_mₑ": 39, "effective_density_of_valence_states_at_300_K_per_cm3": 6e+21, "valence_top_at": "near k = (0.25, 0.15, 0)", "distance_to_the_next_valence_band_eV": 0.0}, "structure": {"cell": {"a": 4.721, "b": 5.187, "c": 12.226}, "sites": [["V", "4a", 0.2781, 0.1272, 0.3934], ["F", "4a", 0.0308, 0.814, 0.0382], ["F", "4a", 0.1307, 0.8644, 0.4582], ["F", "4a", -0.0998, 0.5936, 0.2265], ["F", "4a", -0.0797, 0.0299, 0.8559], ["F", "4a", 0.0946, 0.5672, 0.8642]], "relaxed_in": "r²SCAN+rVV10", "starting_structure": "a calculated one from the Materials Project"}, "ground_state": {"method": "r²SCAN+rVV10", "program": "dft", "energy_above_hull_meV_per_atom": 0, "magnetic_order": "none"}, "notes_on_the_results": {"notes": ["Electrons, whose edge lies at a point near k = (0.01, 0.12, 0.02): 6.55 mₑ along a, 36.4 along c and 140 along b, with a harmonic mean of 16.0. Their density-of-states mass, with all bands and valleys, is 16.3 mₑ. At the edge's own wavevector, the next band lies 0.06 eV higher. Among the states within 0.1 eV of the edge, that vertical distance falls to zero.", "The valence band comes within 0.02 eV of its top at a point near k = (0.01, 0.12, 0.02) too.", "Holes, whose edge lies at a point near k = (0.25, 0.15, 0): 19.3 mₑ along b, 37.0 along a and 94 along c, with a harmonic mean of 33.5. Their band comes within 0.02 eV of that edge at a point near k = (0.01, 0.12, 0.02), where the gap counts as direct. Their density-of-states mass, with all bands and valleys, is 38.7 mₑ. At the edge's own wavevector, the next band lies 0.02 eV lower. Among the states within 0.1 eV of the edge, that vertical distance falls to zero.", "HSE06 puts the conduction bottom at Γ, so the electrons' masses may differ from these.", "HSE06 puts the valence top at Γ, so the holes' masses may differ from these.", "The remaining notes are on the crystal's structure and ground state.", "The crystal's relaxation moved far from the starting structure."], "on_the_method": {"known_error": "We have no test on bands as narrow as its electrons' and holes', whose masses depend strongly on the functional, and whose real carriers often hop as small polarons."}}, "run_times": {"this_property": ["r²SCAN+rVV10 single point with band energies, 4 runs (24 atoms, 32 k-points): from 11 s (bands at 46 k-points) to 55 s (bands at 320 k-points) on 16 vCPUs (AMD EPYC), summing to 2.1 min.", "r²SCAN+rVV10 single point with band energies (24 atoms, 32 k-points, bands at 2 k-points): 14 s on 4 vCPUs (AMD EPYC).", "BoltzTraP2, band interpolation and Boltzmann transport (24 atoms, 20 bands, 176 irreducible k-points): 6 s on 4 vCPUs (AMD EPYC).", "Together these used 36 vCPU-minutes."]}}